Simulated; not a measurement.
{"formula": "Y5ScRu6", "space_group": "Immm", "property": "Bader charges", "method": {"name": "r²SCAN, with Bader's analysis of the density", "program": "our DFT code", "known_error": "In our tests on over 100 crystals, our DFT code's and VASP's mean charges of an element differed by 0.01 e in the median, and by about 0.3 e at most, in perchlorates, where our DFT code's match a calculation with all the electrons."}, "notes": ["A Bader charge is not an oxidation state: in a salt it's usually smaller, and in an alloy it also counts how the atoms share the space.", "Our own script averages the atoms' charges, and gives any maximum of the density on a bond between two like atoms of a non-metal or metalloid to those atoms.", "Electrons between the atoms, as in an electride, count as an atom's unless the density has a maximum there."], "structure": {"cell": {"a": 4.745, "b": 6.723, "c": 14.256}, "sites": [["Y", "2a", 0, 0, 0], ["Y", "4i", 0, 0, 0.3359], ["Y", "4j", 0.5, 0, 0.1669], ["Sc", "2d", 0.5, 0, 0.5], ["Ru", "4h", 0, 0.2427, 0.5], ["Ru", "8l", 0, 0.2539, 0.1633]], "relaxed_in": "r²SCAN", "starting_structure": "a calculated one from the Alexandria database"}, "values": {"mean_charges_e": {"Y": 1.49, "Sc": 1.51, "Ru": -1.49}, "mean_basin_volumes_Å3": {"Y": 14.1, "Sc": 10.7, "Ru": 24.3}}, "ground_state": {"method": "r²SCAN", "program": "our DFT code", "energy_above_hull_meV_per_atom": 45, "magnetic_order": "none"}, "run_times": {"this_property": ["Our DFT code, r²SCAN single point with Bader charges (12 atoms, 432 k-points): 19 s on 16 vCPUs (Intel Xeon)."]}}